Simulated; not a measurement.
{"formula": "Zr4IrPd3", "space_group": "Pm", "property": "relaxed structure and formation energy", "method": {"name": "r²SCAN", "program": "dft", "known_error": "On alloys and other crystals with few anions or none in our tests, it missed measured formation enthalpies by 0.05 eV per atom and volumes by 1.5% on average. Its competing phases and elements may have used any of our builds. Put on one zero, their energies agreed within 0.13 meV per atom in nine of ten, but about one magnetic run in fifty ended in another state."}, "notes": ["A learned potential took the relaxation's first steps, and DFT finished it. No distortion of lower symmetry was looked for, except any that an order of spins or orbitals brings, so the crystal may be unstable against one.", "The values with spin–orbit coupling rest on a further run, with no atom moved. All the others leave it out.", "The hull is built from a list of measured and predicted phases of these elements, in the same method. Most of those were relaxed by a learned potential and then loosely by DFT, which in a few left the potential's cell as it was.", "In our tests the cohesive energies of 22 transition metals missed by 0.4 eV per atom on average, and a compound carries its elements' errors in proportion.", "The states at the Fermi level are averaged over about 0.1 eV.", "A label such as Zr1 counts that element's sites, in the structure's order.", "The formation energy is relative to ω-Zr (lower in r²SCAN than its usual form), fcc Ir and fcc Pd (ferromagnetic in r²SCAN, unlike the real metal; the moments lower that metal by about 10 meV per Pd atom).", "Our list of phases has no other structure of this formula, so none was compared."], "structure": {"cell": {"a": 5.421, "b": 4.404, "c": 6.323, "beta": 89.33}, "sites": [["Zr", "1a", 0, 0, 0], ["Zr", "1a", 0.2298, 0, 0.4976], ["Zr", "1b", 0.5115, 0.5, 0.8621], ["Zr", "1b", 0.7106, 0.5, 0.3446], ["Ir", "1a", 0.5234, 0, 0.1315], ["Pd", "1a", 0.7123, 0, 0.6279], ["Pd", "1b", 0.023, 0.5, 0.7126], ["Pd", "1b", 0.197, 0.5, 0.2244]], "relaxed_in": "r²SCAN", "before_relaxation": {"source": "a guess, made by putting other elements into another crystal's structure, and relaxing or resizing it with learned potentials", "space_group": "Pm", "cell": {"a": 5.372, "b": 4.471, "c": 6.298, "beta": 90.05}, "sites": [["Zr", "1a", 0, 0, 0], ["Zr", "1a", 0.2324, 0, 0.4961], ["Zr", "1b", 0.5116, 0.5, 0.8634], ["Zr", "1b", 0.7151, 0.5, 0.3457], ["Ir", "1a", 0.5272, 0, 0.1315], ["Pd", "1a", 0.7149, 0, 0.6268], ["Pd", "1b", 0.0247, 0.5, 0.7075], ["Pd", "1b", 0.2005, 0.5, 0.223]]}}, "values": {"formation_energy_eV_per_atom": -0.776, "energy_above_hull_meV_per_atom": 0, "cohesive_energy_eV_per_atom": 6.05, "band_gap_eV": 0.0, "states_at_fermi_level_per_eV_per_atom": 0.7, "unenhanced_sommerfeld_coefficient_mJ_per_K2_per_mol_of_atoms": 1.65, "density_g_per_cm3": 9.64, "volume_Å3_per_atom": 18.87, "magnetic_order": "none", "formation_energy_with_spin_orbit_eV_per_atom": -0.775, "band_gap_with_spin_orbit_eV": 0.0, "states_at_fermi_level_with_spin_orbit_per_eV_per_atom": 0.7, "dimensions_of_bonding": 3, "is_polar": true, "nearest_neighbours_Å": {"Zr–Ir": 2.71, "Zr–Pd": 2.74}, "neighbours": {"Zr1": "2 Ir at 2.71 and 2.97 Å, 5 Pd (3 at 2.84 and 2 at 2.86 Å) and 8 Zr at 3.40 to 3.64 Å", "Zr2": "6 Pd (1 at 2.75, 4 at 2.81 and 1 at 2.91 Å), 1 Ir at 2.79 Å and 8 Zr at 3.40 to 3.71 Å", "Zr3 and Zr4": "2 Ir at 2.78 to 2.79 Å, 5 Pd at 2.74 to 2.92 Å and 8 Zr at 3.25 to 3.71 Å", "Ir": "7 Zr at 2.71 to 2.97 Å and 2 Pd at 2.88 Å", "Pd1": "7 Zr at 2.75 to 2.91 Å and 2 Pd at 2.83 Å", "Pd2": "7 Zr at 2.81 to 2.92 Å and 3 Pd (2 at 2.83 and 1 at 3.22 Å)", "Pd3": "7 Zr at 2.74 to 2.89 Å, 2 Ir at 2.88 Å and 1 Pd at 3.22 Å"}, "lowest_mixture_of_other_formulas": [{"formula": "ZrPd", "space_group": "Cmcm", "share_of_atoms": 0.5, "formation_energy_eV_per_atom": -0.68, "structure_is_from": "the Materials Project"}, {"formula": "Zr2IrPd", "space_group": "P2_1/m", "share_of_atoms": 0.5, "formation_energy_eV_per_atom": -0.863, "structure_is_by_analogy": true}], "energy_above_that_mixture_meV_per_atom": -5}, "notes_on_the_results": {"notes": ["The relaxed crystal is itself among the listed phases, one built by analogy with a form of IrPd₃Ge₄.", "No lower state came from starting with parallel or opposed spins."]}, "run_times": {"relaxation_and_ground_state": ["The learned potential PET-MAD, first guess at the structure, which DFT may not use (8 atoms): 15 s on 4 vCPUs (AMD EPYC).", "r²SCAN single point, 12 runs (8 atoms): from 16 s (224 k-points, light settings) to 48 s (224 k-points, spin-polarised, light settings) on 4 vCPUs (AMD EPYC), summing to 6.4 min.", "r²SCAN single point (8 atoms, 560 k-points): 17 s on 16 vCPUs (AMD EPYC).", "r²SCAN relaxation (8 atoms, 240 k-points, 6 steps): 15 s on 16 vCPUs (AMD EPYC).", "r²SCAN single point with band energies (8 atoms, 300 k-points, bands at 396 k-points): 18 s on 16 vCPUs (AMD EPYC).", "r²SCAN single point with density of states (8 atoms, 160 k-points, 1,280-point k-mesh for the density of states): 13 s on 16 vCPUs (AMD EPYC).", "r²SCAN+SOC single point with density of states (8 atoms, 160 k-points, 1,280-point k-mesh for the density of states): 64 s on 16 vCPUs (AMD EPYC).", "Together these used 60 vCPU-minutes."]}}